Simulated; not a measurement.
{"formula": "La2NiPdGe4", "space_group": "Amm2", "property": "plasma frequency and Fermi velocity", "method": {"name": "r²SCAN", "program": "The DFT code and BoltzTraP2 26.3.1", "known_error": "In our tests on 28 metals, its plasma frequencies missed the measured ones by 13% in the median and were mostly too high, most of all in the magnets Fe and FeSn, at 1.7 and 2.6 times the measured."}, "notes": ["BoltzTraP2 interpolated the bands from 1454 irreducible k-points. The sums over the Fermi surface are at 300 K, without spin–orbit coupling. The plasma frequency is Drude's, unscreened. All electrons are taken to have one mean free path λ, which isn't calculated. Correlations that make electrons heavier are left out."], "values": {"plasma_frequency_eV": 4.13, "rms_fermi_velocity_1e5_m_per_s": 5.58, "resistivity_times_mean_free_path_1e-16_ohm_m2": 17.0, "lowest_plasma_frequency_eV": 2.83, "highest_plasma_frequency_eV": 4.65, "resistivity_times_mean_free_path_along_best_axis_1e-16_ohm_m2": 13.3, "resistivity_times_mean_free_path_along_worst_axis_1e-16_ohm_m2": 32.7}, "structure": {"cell": {"a": 4.316, "b": 4.369, "c": 17.174}, "sites": [["La", "2a", 0, 0, 0], ["La", "2b", 0.5, 0, 0.2159], ["Ni", "2a", 0, 0, 0.7893], ["Pd", "2b", 0.5, 0, 0.4276], ["Ge", "2a", 0, 0, 0.3525], ["Ge", "2a", 0, 0, 0.6521], ["Ge", "2b", 0.5, 0, 0.5715], ["Ge", "2b", 0.5, 0, 0.8523]], "relaxed_in": "r²SCAN", "starting_structure": "a calculated one from the Open Quantum Materials Database"}, "ground_state": {"method": "r²SCAN", "program": "dft", "energy_above_hull_meV_per_atom": 2, "magnetic_order": "none"}, "notes_on_the_results": {"notes": ["The plasma frequency is 4.65 eV along a, 4.64 along b and 2.83 along c, with a root mean square of 4.13.", "The resistivity times λ is 13.3 × 10⁻¹⁶ Ω m² along a, 14.1 along b and 32.7 along c, with a harmonic mean of 17.0."]}, "run_times": {"this_property": ["r²SCAN single point with band energies (8 atoms, 270 k-points, bands at 88 k-points): 54 s on 4 vCPUs (Intel Xeon).", "r²SCAN single point with band energies, 6 runs (8 atoms, 270 k-points): from 23 s (bands at 216 k-points) to 2.1 min (bands at 1,454 k-points) on 16 vCPUs, summing to 5.6 min.", "BoltzTraP2, band interpolation and Boltzmann transport, 4 runs (8 atoms, 5 bands): from 3 s (216 irreducible k-points) to 12 s (1,454 irreducible k-points) on 4 vCPUs (AMD EPYC), summing to 26 s.", "Together these used 95 vCPU-minutes."]}}